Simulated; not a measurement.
{"formula": "TiFe", "space_group": "Pm-3m", "property": "the elastic constants, and the bulk, shear and Young's moduli", "method": {"name": "small strains, starting from the crystal as relaxed in optB88-vdW", "program": "VASP 6.6.1", "run_in": "optB88-vdW", "as_run": ["VASP strained the relaxed crystal, in optB88-vdW."], "in_general": "The cell is strained slightly along each independent direction, its atoms are relaxed, and the elastic constants are read from the stresses, in the ground state's own method and magnetic order. The moduli are Hill's means for a dense polycrystal at 0 K. They say how a perfect crystal gives at first, and nothing of when it yields or breaks. Our DFT code, VASP or ABINIT gives the forces and stresses, and our own scripts fit the constants to them. Outside our DFT code they also relax the atoms, and they correct VASP's stress for its cutoff."}, "notes": ["VASP strained the relaxed crystal, in optB88-vdW."], "structure": {"cell": {"a": 2.943}, "sites": [["Ti", "1a", 0, 0, 0], ["Fe", "1b", 0.5, 0.5, 0.5]], "relaxed_in": "optB88-vdW", "starting_structure": "a measured one from the Crystallography Open Database"}, "values": {"bulk_modulus_in_GPa": 198, "shear_modulus_in_GPa": 96, "Young's_modulus_in_GPa": 247}, "notes_on_the_results": {"notes": ["Elastic constants in GPa (atoms relaxed under strains of about 2%): C₁₁ = 390, C₁₂ = 102, C₄₄ = 72.4.", "A polycrystal, by Hill's mean: bulk modulus 198 GPa, shear modulus 95.7 GPa, Young's modulus 247 GPa, Poisson's ratio 0.29."]}, "run_times": {"this_calculation": ["The learned potential PET-OMat, finite-difference Hessian to precondition DFT's relaxation, 2 runs (2 atoms): 1 s each on 4 vCPUs (Intel Xeon).", "VASP, optB88-vdW relaxation in a fixed cell for the elastic constants, 2 runs (2 atoms, 28×28×28 k-mesh, 1 step): 3.6 to 3.8 min each on 16 vCPUs (AMD EPYC).", "Together these used 2.0 vCPU-hours."]}}